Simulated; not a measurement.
{"formula": "Cd5OS4", "space_group": "I-4m2", "property": "point defect", "of": {"defect": "F on O's site"}, "method": {"name": "r²SCAN supercell at one k-point, searched from several starting structures in PBEsol, relaxed in VASP, given its energies by single points in our DFT code, corrected for its size, and set against HSE06's band edges", "program": "VASP 6.6.1 for the supercells' structures, with our DFT code for their energies, our DFT code for the band edges and the permittivity, and pydefect 0.10.1 for the correction", "known_error": "Twenty donors' levels were 0.15 eV from measured ones on average, but the seven deeper than 0.1 eV were 0.4 off and the worst 1.4; formation energies were 0.5 eV off for Schottky and Frenkel pairs, nearly all in halides, and a like calculation of neutral oxygen vacancies was 0.8 eV off. All those tests but the oxygen vacancies' had VASP's energies for the supercells, and not our DFT code's. The cells weren't relaxed again in our DFT code, which would usually change the energies only slightly."}, "notes": ["Charges from +1 to −1 were calculated, in a supercell of 90 atoms whose images lie 12.3 Å apart. There, at one mean-value k-point, away from Γ, VASP relaxed nine defect structures with PBEsol, and then, with r²SCAN, the best at each charge that the defect held. A relaxation stops, often at its first step in the second functional, once it is predicted to gain under 4 meV more in the first or 8 meV in the second, and that gain is counted. One that runs out of steps may have up to 50 meV left. The size correction (after Kumagai and Oba) uses a static permittivity of 9.7 to 10.2 by axis.", "Only the nearest neighbours are listed, so longer bonds may be left out.", "The remaining notes are on the crystal's structure and ground state.", "The gap of an oxide of Zn, Cd, In or tetravalent Sn in r²SCAN is often half the real one."], "caution": "Some of these results are doubtful; see the notes after them.", "structure": {"cell": {"a": 4.093, "c": 27.639}, "sites": [["Cd", "2a", 0, 0, 0], ["Cd", "4e", 0, 0, 0.2165], ["Cd", "4e", 0, 0, 0.3913], ["O", "2c", 0, 0.5, 0.25], ["S", "4f", 0, 0.5, 0.0543], ["S", "4f", 0, 0.5, 0.6627]], "relaxed_in": "r²SCAN", "starting_structure": "a calculated one, made by putting other elements into a structure from the Materials Project or the Crystallography Open Database and relaxing it with the learned potential PET-OMat"}, "values": {"host_band_gap_eV": 1.74, "stable_charges": [1, 0], "further_charges_may_be_stable": true, "transition_levels": [{"charges": "+1/0", "above_valence_band_eV": 1.72, "below_conduction_band_eV": 0.02, "kind": "shallow donor"}], "formation_energy_with_fermi_level_at_valence_band_top_eV": {"+1": -1.7, "0": 0.02}, "formation_energy_with_fermi_level_in_mid_gap_eV": -0.83, "growth_for_these_energies": {"favours_the_defect": "most", "chemical_potentials_from_elements_at_0_K_eV": {"F": -3.75, "O": -2.51}, "in_equilibrium_with": ["the phases into which the crystal would decompose, in its place", "elemental Cd", "solid CdO from the Materials Project", "solid Cd₄OF₆ from the Materials Project"]}}, "ground_state": {"method": "r²SCAN", "program": "our DFT code", "energy_above_hull_meV_per_atom": 48, "magnetic_order": "none"}, "notes_on_the_results": {"notes": ["Aligned by the mean electrostatic potential, HSE06's valence-band top lies 0.40 eV below r²SCAN's, and its conduction-band bottom 0.18 eV above r²SCAN's, whose gap is 1.16 eV with the supercell's settings. Unless it is said below, a deep level stays put while those edges move, so its depth changes by that edge's shift.", "The formation energies and levels are from single points in our DFT code with r²SCAN, at the same k-point, on the structures that VASP relaxed: the perfect cell's and the defect's at a charge of +1. The elements' energies are our DFT code's too, as the chemical potentials are. The structures, the spins, the orbitals that decide which states count and the band masses are VASP's. So are r²SCAN's own gap and band edges above.", "The level (+1/0) is shallow: no deeper state of its electron was found by a search that began in PBEsol, and a hydrogen-like model with a calculated band mass of 0.16 free-electron masses binds it by roughly 0.022 eV.", "At a charge of +1, it has 4 Cd at 2.46 to 2.54 Å, where O had 4 Cd at 2.25 Å.", "These energies put the crystal 48 meV per atom above its competing phases of other formulas, so it is taken as level with them, which narrows the chemical potentials' range or fixes them.", "At a charge of −1 the extra electrons spread widely from each of the search's usual starting structures that settled in PBEsol, whose conduction band lies too low. So three distorted starting structures were relaxed again at a k-point where that band lies 0.71 eV higher. None gave a settled structure with those electrons localised in the gap. A DX centre isn't ruled out.", "F₂ and O₂ are taken as no richer than at 1000 K and 1 bar, and all else is at 0 K. With the Fermi level less than 1.70 eV above the valence-band top its energy is below zero, so it would form until it had pushed the Fermi level back."]}, "run_times": {"this_property": ["Our DFT code, r²SCAN single point (10 atoms, 49 k-points): 9 s on 4 vCPUs (AMD EPYC).", "Our DFT code, HSE06 single point with band energies (10 atoms, 81 k-points, bands at 1 k-point): 65 s on 16 vCPUs (AMD EPYC).", "Our DFT code, r²SCAN single point with band energies (10 atoms, 147 k-points, bands at 4 k-points): 14 s on 4 vCPUs (AMD EPYC).", "Our DFT code, r²SCAN DFPT Γ-point phonons, permittivity and Born charges with their ground state (10 atoms, 128 k-points, further k-points of its own for the field's response): 92 s on 16 vCPUs (AMD EPYC).", "pydefect, finite-size charge corrections, 8 runs: 3 s each on 4 vCPUs (AMD EPYC), summing to 24 s.", "Our DFT code, r²SCAN single point, 2 runs (90 atoms, 1 k-point): 53 s (charged cell) and 2.6 min on 4 vCPUs (Intel Xeon).", "Its runs, timed or not, include those on the perfect crystal, and any on an element, but not those behind its hull of competing phases."]}}